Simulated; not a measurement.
{"formula": "Na2Au2SeS", "space_group": "Amm2", "property": "electric field gradients and quadrupole couplings", "method": {"name": "r²SCAN", "program": "dft", "known_error": "These runs use's own PAW data, which differ from the ground state's."}, "notes": ["The gradients are for atoms at rest. Vzz is the tensor's principal value of largest size. A coupling is the size of eQVzz/h, for the isotope's tabulated quadrupole moment Q (Stone, IAEA, INDC(NDS)-0833, 2021). A site's number counts its element's sites in the structure's order.", "Spin–orbit coupling is left out, which can move the gradients at and beside Au. In our tests it moved some heavy elements' by next to nothing, and Bi's in Bi₂Se₃ by over half.", "The remaining notes are on the crystal's structure and ground state.", "The gap in r²SCAN is typically 20 to 30% too narrow, by our tests."], "caution": "Some of these results are doubtful; see the notes after them.", "structure": {"cell": {"a": 7.23, "b": 5.636, "c": 7.133}, "sites": [["Na", "2a", 0, 0, 0], ["Na", "2b", 0.5, 0, 0.263], ["Au", "4c", 0.2564, 0, 0.6401], ["Se", "2a", 0, 0, 0.419], ["S", "2b", 0.5, 0, 0.8504]], "relaxed_in": "r²SCAN", "starting_structure": "a calculated one from the Open Quantum Materials Database"}, "values": {"sites": {"Na1": {"Vzz_1e21_V_per_m2": -1.42, "asymmetry": 0.89, "isotope": "23Na", "quadrupole_coupling_size_MHz": 3.57, "highest_NQR_line_MHz": 2.01}, "Na2": {"Vzz_1e21_V_per_m2": 1.25, "asymmetry": 0.93, "isotope": "23Na", "quadrupole_coupling_size_MHz": 3.15, "highest_NQR_line_MHz": 1.79}, "Au": {"Vzz_1e21_V_per_m2": -53.1, "asymmetry": 0.23, "Vzz_axis": "along its bonds to S and Se", "isotope": "197Au", "quadrupole_coupling_size_MHz": 702, "highest_NQR_line_MHz": 354}, "Se": {"Vzz_1e21_V_per_m2": -23.9, "asymmetry": 0.53}, "S": {"Vzz_1e21_V_per_m2": -10.8, "asymmetry": 0.53, "isotope": "33S", "quadrupole_coupling_size_MHz": 18.2, "highest_NQR_line_MHz": 9.5}}}, "ground_state": {"method": "r²SCAN", "program": "dft", "energy_above_hull_meV_per_atom": 27, "magnetic_order": "none"}, "notes_on_the_results": {"notes": ["By Löwdin's projections in the DFT code, Au's d orbitals hold 9.71 electrons, and dxy + dx²−y² − (dxz + dyz)/2 − dz² is +0.24, with z along the axis of Vzz. These counts move charge from anions to cations, so they compare only between sites with like neighbours, and to about 0.03 electron. A positive imbalance makes Vzz more positive, but uneven p orbitals, which aren't counted, often outweigh it.", "The gradient at Au is less sure than the known error says. Those of linear gold(I) were 11 to 38% too small, and those of square-planar gold(III) up to 1.9 mm/s off, most of all where the measured one is near zero.", "Where the asymmetry is near 1, Vzz's sign and axis say little."]}, "run_times": {"this_property": ["r²SCAN single point with electric field gradients (6 atoms, 256 k-points): 38 s on 4 vCPUs (Intel Xeon).", "r²SCAN single point (6 atoms, 256 k-points): 21 s on 4 vCPUs (Intel Xeon).", "Together these used 3.9 vCPU-minutes."]}}